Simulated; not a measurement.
{"formula": "Mg2PdAu8", "space_group": "C2/m", "property": "plasma frequency and Fermi velocity", "method": {"name": "r²SCAN", "program": "The DFT code and BoltzTraP2 26.3.1", "known_error": "In our tests on 28 metals, its plasma frequencies missed the measured ones by 13% in the median and were mostly too high, most of all in the magnets Fe and FeSn, at 1.7 and 2.6 times the measured."}, "notes": ["BoltzTraP2 interpolated the bands from 2570 irreducible k-points. The sums over the Fermi surface are at 300 K, without spin–orbit coupling. The plasma frequency is Drude's, unscreened. All electrons are taken to have one mean free path λ, which isn't calculated. Correlations that make electrons heavier are left out."], "values": {"plasma_frequency_eV": 6.39, "rms_fermi_velocity_1e5_m_per_s": 10.1, "resistivity_times_mean_free_path_1e-16_ohm_m2": 12.7, "lowest_plasma_frequency_eV": 5.99, "highest_plasma_frequency_eV": 6.68, "resistivity_times_mean_free_path_along_best_axis_1e-16_ohm_m2": 12.0, "resistivity_times_mean_free_path_along_worst_axis_1e-16_ohm_m2": 14.1}, "structure": {"cell": {"a": 14.801, "b": 4.054, "c": 6.528, "beta": 106.18}, "sites": [["Mg", "4i", 0.366, 0, 0.8202], ["Pd", "2a", 0, 0, 0], ["Au", "4i", 0.0884, 0, 0.4457], ["Au", "4i", 0.181, 0, 0.9082], ["Au", "4i", 0.2696, 0, 0.3628], ["Au", "4i", 0.4548, 0, 0.259]], "relaxed_in": "r²SCAN", "starting_structure": "a calculated one from the Alexandria database"}, "ground_state": {"method": "r²SCAN", "program": "dft", "energy_above_hull_meV_per_atom": 6, "magnetic_order": "none"}, "notes_on_the_results": {"notes": ["The plasma frequency is 6.68 eV along b, 6.48 along a and 5.99 normal to the ab plane, with a root mean square of 6.39. On their own k-mesh, these sums have 0.26 states per eV and atom at the Fermi level.", "The resistivity times λ is 12.0 × 10⁻¹⁶ Ω m² along b, 12.1 along a and 14.1 normal to the ab plane, with a harmonic mean of 12.7."]}, "run_times": {"this_property": ["r²SCAN single point with band energies, 9 runs (11 atoms, 240 k-points): from 15 s (bands at 121 k-points) to 37 s (bands at 896 k-points) on 16 vCPUs (AMD EPYC), summing to 4.0 min.", "BoltzTraP2, band interpolation and Boltzmann transport, 4 runs (11 atoms): from 9 s (4 bands, 121 irreducible k-points) to 45 s (5 bands, 2,570 irreducible k-points) on 4 vCPUs (AMD EPYC), summing to 79 s.", "Together these used 70 vCPU-minutes."]}}